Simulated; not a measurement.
{"formula": "Tl2CrU2S6", "space_group": "C2/m", "property": "electric field gradients and quadrupole couplings", "method": {"name": "r²SCAN+rVV10", "program": "dft", "known_error": "In our tests on 74 crystals, none a known magnet or with a U, 83 quadrupole couplings lay typically 10% from the measured ones, but small ones can be far off, and in four salts with nearly degenerate d orbitals Fe's Mössbauer splittings were mostly 1.6 to 3 times too large."}, "notes": ["The gradients are for atoms at rest. Vzz is the tensor's principal value of largest size. A coupling is the size of eQVzz/h, for the isotope's tabulated quadrupole moment Q (Stone, IAEA, INDC(NDS)-0833, 2021). A site's number counts its element's sites in the structure's order.", "Spin–orbit coupling is left out, which can move the gradients at and beside Tl and U. In our tests it moved some heavy elements' by next to nothing, and Bi's in Bi₂Se₃ by over half.", "We haven't compared a gradient at Tl with measurement, so the known error doesn't cover it.", "The gradients are those of the magnetic state, whose order, uneven filling of the orbitals or slight distortion can give a site a gradient or an asymmetry that the structure's symmetry forbids. Where it makes a site's atoms differ, the largest is given. An NQR line leaves out the hyperfine field of that order, which would split it.", "The remaining notes are on the crystal's structure and ground state.", "A partly filled 5f shell has several states in r²SCAN, and a calculation can end in one that is up to 0.1 eV per atom above the lowest, with another gap and another ranking of the magnetic orders.", "The ground state's moments on uranium are the spins alone, without the orbital moments that spin–orbit coupling brings. The real moments on uranium, and their order, may be quite different, or they may vanish.", "r²SCAN puts the filled 5f levels of uranium too high and the empty ones too low, which can close a gap, and then makes its magnetic order unreliable.", "Without a U, r²SCAN+rVV10 can turn an insulating sulfide or selenide with moments into a metal, as r²SCAN did GaV₄S₈ in our tests, though most such metals had no gap in HSE06 either.", "r²SCAN+rVV10 can give a metal moments that are too large, or that the real one lacks, and can choose the wrong order."], "caution": "Some of these results are doubtful; see the notes after them.", "values": {"sites": {"Tl": {"Vzz_1e21_V_per_m2": -9.0, "asymmetry": 0.08}, "Cr": {"Vzz_1e21_V_per_m2": -2.29, "asymmetry": 0.1, "isotope": "53Cr", "quadrupole_coupling_size_MHz": 8.29, "highest_NQR_line_MHz": 4.15}, "U": {"Vzz_1e21_V_per_m2": null}, "S1": {"Vzz_1e21_V_per_m2": 4.07, "asymmetry": 0.53, "Vzz_axis": "towards a neighbouring Cr", "isotope": "33S", "quadrupole_coupling_size_MHz": 6.83, "highest_NQR_line_MHz": 3.57}, "S2": {"Vzz_1e21_V_per_m2": 5.6, "asymmetry": 0.5, "Vzz_axis": "towards a neighbouring Cr", "isotope": "33S", "quadrupole_coupling_size_MHz": 9.39, "highest_NQR_line_MHz": 4.88}}}, "structure": {"cell": {"a": 6.677, "b": 11.627, "c": 7.815, "beta": 107.29}, "sites": [["Tl", "4g", 0, 0.1727, 0], ["Cr", "2c", 0, 0, 0.5], ["U", "4h", 0, 0.3359, 0.5], ["S", "4i", 0.2351, 0, 0.307], ["S", "8j", 0.2191, 0.1541, 0.6917]], "relaxed_in": "r²SCAN+rVV10", "starting_structure": "a calculated one from the Alexandria database"}, "ground_state": {"method": "r²SCAN+rVV10", "program": "dft", "energy_above_hull_meV_per_atom": 99, "magnetic_order": "ferromagnetic", "kind_of_order_is_decided_in_this_method": false}, "notes_on_the_results": {"notes": ["In 10²¹ V/m², Vzz comes out as +22.4 (asymmetry 0.21) at U. That isn't given as a value, since the f shell may be partly filled, and this calculation can't be relied on for which of its orbitals are filled.", "By Löwdin's projections, S1's p orbital along the axis of Vzz holds 1.51 electrons, and the two across it 1.54 each on average; S2's p orbital along the axis of Vzz holds 1.48 electrons, and the two across it 1.55 each on average. These counts move charge from anions to cations, so they compare only between sites with like neighbours, and to about 0.03 electron. In our tests an imbalance of under 0.2 electron followed the gradient poorly.", "At Tl and Cr, a coarser mesh of k-points may change the gradient by up to a quarter, or by 0.04 × 10²¹ V/m² where it is small.", "The remaining notes are on the crystal's structure and ground state.", "The magnetic order is undecided, since the lowest states are too close to rank with confidence.", "Spin–orbit coupling takes the ground state's density of states at the Fermi level from 0.26 to 0.48 per eV per atom."]}, "run_times": {"this_property": ["r²SCAN+rVV10 single point with electric field gradients, 2 runs (11 atoms, spin-polarised): 2.9 min (360 k-points) and 7.2 min (640 k-points) on 16 vCPUs (Intel Xeon).", "r²SCAN+rVV10 single point (11 atoms, 8×8×8 k-mesh, spin-polarised): 4.7 min on 16 vCPUs (Intel Xeon).", "Together these used 3.9 vCPU-hours."]}}